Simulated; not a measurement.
{"formula": "BaSc2Sb2", "space_group": "I4/mmm", "property": "a calculation that gave no result", "of": {"calculation": "magnetocrystalline anisotropy", "settings": {"functional": "r2SCAN", "self-consistent": false}}, "method": {"name": "magnetocrystalline anisotropy, for the crystal as relaxed in r²SCAN+rVV10", "program": "dft"}, "notes": ["The remaining notes are on the crystal's structure and ground state.", "r²SCAN+rVV10 can give a metal moments that are too large, or that the real one lacks, and can choose the wrong order."], "caution": "The crystal's structure or ground state is in some doubt; see the notes after the results.", "structure": {"cell": {"a": 4.631, "c": 14.446}, "sites": [["Ba", "2a", 0, 0, 0], ["Sc", "4d", 0, 0.5, 0.25], ["Sb", "4e", 0, 0, 0.3726]], "relaxed_in": "r²SCAN+rVV10", "starting_structure": "a calculated one from the Alexandria database"}, "ground_state": {"method": "r²SCAN+rVV10", "program": "dft", "energy_above_hull_meV_per_atom": 67, "magnetic_order": "ferromagnetic", "kind_of_order_is_decided_in_this_method": false}, "notes_on_the_results": {"notes": ["The anisotropy is not settled, since the spins' response to spin–orbit coupling could not be solved.", "The remaining notes are on the crystal's structure and ground state.", "The magnetic order is undecided, since the lowest states are too close to rank with confidence."]}, "run_times": {"this_calculation": ["r²SCAN single point with force-theorem magnetic anisotropy, stopped by an error (5 atoms, 243 k-points, spin-polarised): 18 s on 16 vCPUs (Intel Xeon)."]}}